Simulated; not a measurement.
{"formula": "Cs4Ac3BiS8", "space_group": "R-3m", "property": "relaxed structure and formation energy", "method": {"name": "r²SCAN+rVV10", "program": "dft", "known_error": "On compounds with a large volume per atom in our tests, it missed measured formation enthalpies by 0.06 eV per atom and volumes by 1.7% on average."}, "notes": ["A learned potential took the relaxation's first steps, and DFT finished it. No distortion of lower symmetry was looked for, except any that an order of spins or orbitals brings, so the crystal may be unstable against one.", "The values with spin–orbit coupling rest on a further run, with no atom moved. All the others leave it out. In our tests on four compounds of Pb, formation energies lay 0.12 eV per atom below measured enthalpies on average without the coupling, and 0.03 below with it.", "The hull is built from a list of measured and predicted phases of these elements, in the same method. Most of those were relaxed by a learned potential and then loosely by DFT, which in a few left the potential's cell as it was.", "Without spin–orbit coupling, which lowers free atoms of Tl, Pb, Bi and Po, the cohesive energy is too high.", "A label such as Cs1 counts that element's sites, in the structure's order.", "The formation energy is relative to bcc Cs, rhombohedral Bi, fcc Ac and orthorhombic S₈.", "Our list of phases has no other structure of this formula, so none was compared.", "Actinium has no stable isotope, so this crystal is radioactive.", "Without spin–orbit coupling, the gap in r²SCAN+rVV10 of a compound of Pb, Bi or Po can be far wider than the real one, as it is in PbTe and Bi₂Te₃.", "With spin–orbit coupling a gap in r²SCAN+rVV10 is usually too narrow, so it needn't be nearer the real one than the gap without."], "caution": "Some of these results are doubtful; see the notes after them.", "structure": {"cell": {"a": 8.758, "c": 24.181}, "sites": [["Cs", "3a", 0, 0, 0], ["Cs", "9e", 0.5, 0, 0], ["Bi", "3b", 0, 0, 0.5], ["Ac", "9d", 0.5, 0, 0.5], ["S", "6c", 0, 0, 0.2323], ["S", "18h", 0.1616, 0.8384, 0.5644]], "relaxed_in": "r²SCAN+rVV10", "before_relaxation": {"source": "a calculated one from the Alexandria database", "space_group": "R-3m", "cell": {"a": 8.841, "c": 24.367}, "sites": [["Cs", "3a", 0, 0, 0], ["Cs", "9e", 0.5, 0, 0], ["Bi", "3b", 0, 0, 0.5], ["Ac", "9d", 0.5, 0, 0.5], ["S", "6c", 0, 0, 0.2311], ["S", "18h", 0.1617, 0.8383, 0.5636]]}}, "values": {"formation_energy_eV_per_atom": -1.871, "energy_above_hull_meV_per_atom": 7, "cohesive_energy_eV_per_atom": 4.48, "band_gap_eV": 2.86, "density_g_per_cm3": 5.2, "volume_Å3_per_atom": 33.46, "magnetic_order": "none", "formation_energy_with_spin_orbit_eV_per_atom": -1.847, "band_gap_with_spin_orbit_eV": 2.44, "dimensions_of_bonding": 3, "is_polar": false, "nearest_neighbours_Å": {"Bi–S": 2.9, "Ac–S": 2.98, "Cs–S": 3.51}, "neighbours": {"Cs1": "6 S at 3.59 Å [CsS₆ octahedron, angles 78 to 102°]", "Cs2": "6 S (4 at 3.51 and 2 at 3.52 Å) [CsS₆ octahedron, angles 74 to 106°]", "Bi": "6 S at 2.90 Å [BiS₆ octahedron, angles 86 to 94°]", "Ac": "6 S (2 at 2.98 and 4 at 3.00 Å) [AcS₆ octahedron, angles 83 to 97°]", "S1": "3 Ac at 2.98 Å and 3 Cs at 3.52 Å", "S2": "1 Bi at 2.90 Å, 2 Ac at 3.00 Å and 3 Cs (2 at 3.51 and 1 at 3.59 Å)"}, "lowest_mixture_of_other_formulas": [{"formula": "CsAcS2", "space_group": "P6_3/mmc", "share_of_atoms": 0.75, "formation_energy_eV_per_atom": -2.192, "structure_is_by_analogy": true}, {"formula": "CsBiS2", "space_group": "R-3m", "share_of_atoms": 0.25, "formation_energy_eV_per_atom": -0.935, "structure_is_by_analogy": true}], "energy_above_that_mixture_meV_per_atom": 7}, "notes_on_the_results": {"notes": ["Through its 6 S, Bi shares edges with 6 Ac. Through its 6 S, Ac shares edges with 2 Bi and 4 Ac. That count leaves out Cs.", "No moments survive from a start with parallel spins.", "Whether the band gap is direct is left open, since the calculated cell is nearly 4 copies of a smaller one, whose bands it folds together."]}, "run_times": {"relaxation_and_ground_state": ["The learned potential PET-MAD, first guess at the structure, which DFT may not use (16 atoms): 15 s on 4 vCPUs (AMD EPYC).", "r²SCAN+rVV10 single point, 2 runs (16 atoms): 50 s (16 k-points) and 2.2 min (25 k-points, spin-polarised) on 4 vCPUs (Intel Xeon).", "r²SCAN+rVV10 single point (16 atoms, 108 k-points): 23 s on 16 vCPUs (Intel Xeon).", "r²SCAN+rVV10 relaxation (16 atoms, 25 k-points, 5 steps): 51 s on 16 vCPUs (Intel Xeon).", "r²SCAN+rVV10 single point with band energies, 2 runs (16 atoms, 25 k-points): 20 s (bands at 17 k-points) and 22 s (bands at 29 k-points) on 16 vCPUs (Intel Xeon).", "r²SCAN+rVV10+SOC single point with band energies, 2 runs (16 atoms, 16 k-points): 86 s (bands at 9 k-points) and 13 min (with a search for the band edges over many further k-points) on 16 vCPUs (Intel Xeon).", "Together these used 4.7 vCPU-hours."]}}